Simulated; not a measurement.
{"formula": "Al2SbAs", "space_group": "P-4m2", "property": "a dopant's or impurity's charge states, levels and formation energy", "of": {"defect": "Li on Al's site"}, "series": ["Guests on Al's site in Al2SbAs (P-4m2)", "Li on Al's site in different crystals"], "results": {"r²SCAN+rVV10": {"method": {"name": "r²SCAN+rVV10 supercell at one k-point, searched from several starting structures in PBEsol, corrected for its size, and set against HSE06's band edges, with the energies of the states that are stable or nearly so from a larger supercell of 96 atoms at four k-points", "program": "VASP 6.6.1 for the supercells and the alignment of the band edges, and our DFT code for the host's permittivities, gap in HSE06 and competing phases, with our own scripts for the search, the relaxations and the size correction", "known_error": "As it's run here, against 16 measured levels of s and p elements on a site (12 in Si or Ge), this method was 0.09 eV off on average, or 7% of the gap (34% at worst), where guessing mid-gap is 31% off. That passed our mark. It gave no value for 2 more. The tests of the method as it's run here weren't blind: the calculation, and our rules for which values count, were refined after results on those cases had been seen, though nothing was fitted to them. Formation energies were checked only for 8 interstitial 3d metals in Si, and were 0.43 eV (16%) from measured ones on average, and mostly too low.", "formation_energies": "They are VASP's, all raised by 0.04 eV, which is our DFT code's difference from it on single points at a charge of −1, each with its own elements. That is because VASP's PAW files here are lighter."}, "values": {"host_band_gap_in_HSE06_eV": 1.33, "stable_charges": [0, -1, -2], "further_charges_may_be_stable": true, "transition_levels": [{"charges": "0/-1", "above_valence_band_eV": null, "below_conduction_band_eV": null}, {"charges": "-1/-2", "above_valence_band_eV": 0.83, "below_conduction_band_eV": 0.5}], "formation_energy_with_fermi_level_at_valence_band_top_eV": {"0": null, "-1": 2.21, "-2": 3.04}, "formation_energy_with_fermi_level_in_mid_gap_eV": 1.54, "growth_for_these_energies": {"favours_the_defect": "most", "chemical_potentials_from_elements_at_0_K_eV": {"Li": -1.01, "Al": -0.48}, "in_equilibrium_with": ["the phases into which the crystal would decompose, in its place", "elemental Sb", "solid AlSb from the Materials Project", "solid Li₃AlSb₂ from our own calculations"]}, "unpaired_electrons": {"-1": 1, "-2": 0}, "capture_of_a_carrier": {"check_of_the_relaxation_energy": {"method": "r²SCAN+rVV10 in VASP, on its own structures, corrected for each cell's size", "in_the_first_supercell_at_one_k_point_eV": 0.2, "in_96_atoms_with_four_k_points_eV": 0.15}, "charge_before": -2, "captures": "hole", "zero_phonon_line_eV": 0.83, "relaxation_energy_eV": 0.2, "mean_phonon_energy_meV": null, "huang_rhys_factor": null, "classical_barrier_to_nonradiative_capture_eV": 0.51, "emission_peak_if_radiative_eV": 0.63, "emission_width_at_300_K_eV": null}}, "bader_charges": {"method": "Bader's partition of r²SCAN+rVV10's density in our DFT code, on VASP's structures and spins, in units of e. They are usually much smaller than formal charges.", "by_the_cell's_charge": {"−1": {"guest": 0.85, "atom_that_it_replaces": 1.99, "nearest_neighbours": [{"element": "Sb", "count": 2, "mean_charge": -1.63, "in_the_perfect_crystal": -1.91}, {"element": "As", "count": 2, "mean_charge": -2.06, "in_the_perfect_crystal": -2.06}]}, "−2": {"guest": 0.85, "atom_that_it_replaces": 1.99, "nearest_neighbours": [{"element": "Sb", "count": 2, "mean_charge": -1.87, "in_the_perfect_crystal": -1.91}, {"element": "As", "count": 2, "mean_charge": -2.06, "in_the_perfect_crystal": -2.06}]}}}, "second_code": {"method": "Our DFT code repeated the stable states in r²SCAN+rVV10 as single points on VASP's structures and spins, with its own PAW files and its own energies of the elements. It then searched each for a lower electronic state, with the spin free and the atoms held. The structures, the band edges, any change in a larger supercell and any hydrogen-like estimate are taken from the first calculation, so those aren't checked.", "levels_above_valence_band": {"(−1/−2)": {"VASP_eV": 0.83, "dft_eV": 0.82, "difference_as_percent_of_the_gap": -0.8}}, "formation_energy_from_the_elements_in_mid_gap": {"VASP_eV": 0.97, "dft_eV": 1.01, "difference_as_percent": 4.4}, "search_by_charge": {"−1": "It found no state more than 0.05 eV lower.", "−2": "It found no state more than 0.05 eV lower."}}, "g0w0": {"method": "Our DFT code ran G₀W₀ from r²SCAN, without spin–orbit coupling, on the host's own cell, with a k-mesh of 4×4×3, and on the defect's closed shells, with the supercell's 48 sites and one k-point. A closed shell's quasiparticle gives the level with the atoms held, and our own code corrects that for the cell's size, taking its charge as a point. VASP's energy of the relaxation that follows is added where an electron leaves, and subtracted where one arrives. A level that takes several electrons at once is the mean of its steps. These levels weren't converged in the cell's size or checked against measurements, and a d or f level can depend strongly on the functional from which G₀W₀ starts.", "host's_gap_eV": 1.6, "levels": {"(−1/−2)": {"r²SCAN+rVV10's_level_as_percent_of_HSE06's_gap": 63, "G₀W₀'s_level_above_its_valence_band_eV": 0.87, "as_percent_of_its_gap": 54, "steps": [{"from_charge": -2, "to_charge": -1, "G₀W₀'s_level_with_the_atoms_held_eV": 0.82, "r²SCAN+rVV10's_relaxation_energy_eV": 0.2, "change_in_a_larger_supercell_eV": -0.15}]}}}}, "HSE06": {"method": {"name": "HSE06 supercell at one k-point, with the atoms relaxed from where r²SCAN+rVV10 left them after a search in PBEsol, and corrected for its size, with r²SCAN+rVV10's changes of energy in a larger supercell of 96 atoms at four k-points", "program": "Our DFT code, after the semilocal runs in VASP 6.6.1, with our own scripts for the search, the relaxations and the size correction", "known_error": "As it's run here, against 18 measured levels of s and p elements on a site (13 in Si or Ge), this method was 0.08 eV off on average, or 9% of the gap (36% at worst), and mostly too high, where guessing mid-gap is 32% off. That passed our mark. The tests of the method as it's run here weren't blind: the calculation, and our rules for which values count, were refined after results on those cases had been seen, though nothing was fitted to them."}, "values": {"host_band_gap_eV": 1.34, "stable_charges": [0, -1, -2], "further_charges_may_be_stable": true, "transition_levels": [{"charges": "0/-1", "above_valence_band_eV": 0.4, "below_conduction_band_eV": 0.94, "doubt": "Its hole may be widely spread, which in so small a cell makes it too deep"}, {"charges": "-1/-2", "above_valence_band_eV": 0.71, "below_conduction_band_eV": 0.63}], "capture_of_a_carrier": {"check_of_the_relaxation_energy": {"method": "r²SCAN+rVV10 in VASP, on its own structures, corrected for each cell's size", "in_the_first_supercell_at_one_k_point_eV": 0.2, "in_96_atoms_with_four_k_points_eV": 0.15}, "charge_before": -2, "captures": "hole", "zero_phonon_line_eV": 0.71, "relaxation_energy_eV": 0.19, "mean_phonon_energy_meV": 37, "huang_rhys_factor": 5.2, "classical_barrier_to_nonradiative_capture_eV": 0.35, "emission_peak_if_radiative_eV": 0.52, "emission_width_at_300_K_eV": 0.25}}}, "DD-RSH-CAM": {"method": {"name": "DD-RSH-CAM supercell at one k-point, with the atoms relaxed from where r²SCAN+rVV10 left them after a search in PBEsol, and corrected for its size, with r²SCAN+rVV10's changes of energy in a larger supercell of 96 atoms at four k-points", "program": "Our DFT code, after the semilocal runs in VASP 6.6.1, with our own scripts for the search, the relaxations and the size correction", "known_error": "As it's run here, against 16 measured levels of s and p elements on a site (13 in Si or Ge), this method was 0.10 eV off on average, or 10% of the gap (42% at worst), and mostly too high, where guessing mid-gap is 31% off. That passed our mark. It gave no value for 2 more. The tests of the method as it's run here weren't blind: the calculation, and our rules for which values count, were refined after results on those cases had been seen, though nothing was fitted to them."}, "values": {"host_band_gap_eV": 1.42, "stable_charges": [0, -1, -2], "further_charges_may_be_stable": true, "transition_levels": [{"charges": "0/-1", "above_valence_band_eV": 0.46, "below_conduction_band_eV": 0.96}, {"charges": "-1/-2", "above_valence_band_eV": 0.77, "below_conduction_band_eV": 0.65}], "capture_of_a_carrier": {"check_of_the_relaxation_energy": {"method": "r²SCAN+rVV10 in VASP, on its own structures, corrected for each cell's size", "in_the_first_supercell_at_one_k_point_eV": 0.2, "in_96_atoms_with_four_k_points_eV": 0.15}, "charge_before": -2, "captures": "hole", "zero_phonon_line_eV": 0.77, "relaxation_energy_eV": 0.19, "mean_phonon_energy_meV": 37, "huang_rhys_factor": 5.1, "classical_barrier_to_nonradiative_capture_eV": 0.45, "emission_peak_if_radiative_eV": 0.59, "emission_width_at_300_K_eV": 0.25}}}}, "agreement": "The functionals r²SCAN+rVV10, HSE06 and DD-RSH-CAM agree that this defect can turn negative (an acceptor level), and that it is stable at a charge of 0, −1 and −2. A level counts here however deep it is, and needn't dope the crystal. Further charges may be stable in each. Of the levels that can be compared, (−1/−2) differs most: r²SCAN+rVV10, HSE06 and DD-RSH-CAM put it 62%, 53% and 54% of the way up their gaps, and differ by 9% of the gap. Levels that aren't settled in r²SCAN+rVV10 are left out of this comparison, and may differ more. These results aren't independent: the hybrids start from r²SCAN+rVV10's structures and spins, or from each other's, and try no other charge, and r²SCAN+rVV10 takes HSE06's band edges.", "formation_energy_from_the_elements_in_mid_gap": {"about": "The guest comes from its element at 0 K, and any atom that it replaces returns to its own, so no compound limits their chemical potentials. The Fermi level is in the middle of HSE06's gap, and each method has its own lowest charge there. The elements have r²SCAN's structures and magnetic orders in each method, but for weak moments and moves worth under 0.05 eV, and any change that r²SCAN found in a larger supercell is added in each. Unless it's noted otherwise, the r²SCAN and rev-vdW-DF2 values are VASP's, shifted by our DFT code's difference from it on single points in r²SCAN. The HSE06 value comes from the same code and supercells as its levels, with no dispersion forces. The rev-vdW-DF2 value comes from single points in VASP on r²SCAN's structures and spins, at each charge within 0.5 eV of the lowest in r²SCAN. HSE06's and rev-vdW-DF2's formation energies haven't been checked against measurements.", "r²SCAN+rVV10": {"program": "VASP, shifted towards our DFT code", "charge": -1, "energy_eV": 1.01}, "HSE06": {"program": "our DFT code", "charge": -1, "energy_eV": 1.14, "by_charge_with_fermi_level_at_valence_band_top_eV": {"0": 1.41, "−1": 1.81, "−2": 2.52}}, "rev-vdW-DF2": {"program": "VASP, shifted towards our DFT code", "charge": -1, "energy_eV": 0.91}, "agreement": {"on_the_sign": "they agree", "spread_eV": 0.23, "spread_as_percent_of_the_mean_size": 23}}, "explaining_quantities": {"about": "These are for the first supercell, and the charges that came out stable, except those whose energy is only an estimate. Each functional relaxes from the last one's structure, and stops once it's predicted to gain under 8 meV more (16 in r²SCAN, after its first step), so distances may be a few hundredths of an Å off its own minimum, or still the last one's. One k-point can split bonds that should be equal, by as much as 6% for a soft centre in a narrow gap, and so a splitting of that size doesn't show a real distortion. A guest's move off its site may be false too. Orbitals are Kohn–Sham ones at the supercell's one k-point, which misses the band edges, and count from that functional's own valence-band top with no correction for the cell's charge, so they aren't transition levels. The nearest atoms needn't all be bonded.", "host_band_edges_on_r²SCAN+rVV10's_structure_with_the_mean_potentials_aligned": {"r²SCAN+rVV10": {"valence_band_top_eV": 0.0, "conduction_band_bottom_eV": 1.02}, "HSE06": {"valence_band_top_eV": -0.25, "conduction_band_bottom_eV": 1.08}}, "host_static_permittivity_in_r²SCAN_principal_values": [11.1, 11.1, 11.2], "r²SCAN+rVV10": {"moments_and_shares": "within VASP's atomic spheres", "nearest_atoms_of_the_replaced_atom_Å": {"As": [2.49, 2.5], "Sb": [2.63, 2.63]}, "by_charge": {"-1": {"no_atom_moved_in_this_functional": true, "nearest_atoms_Å": {"As": [2.45, 2.45], "Sb": [2.69, 2.7]}, "guest_off_its_site_Å": 0.25, "largest_move_of_a_host_atom_Å": 0.17, "the_cell's_moment_μB": 1, "moment_on_the_guest_μB": 0.01, "highest_filled_orbital": {"eV": -0.06, "percent_on_the_guest": 2}, "lowest_empty_orbital": {"eV": 0.44, "percent_on_the_guest": 3}}, "-2": {"no_atom_moved_in_this_functional": true, "nearest_atoms_Å": {"As": [2.47, 2.47], "Sb": [2.6, 2.6]}, "guest_off_its_site_Å": 0.14, "largest_move_of_a_host_atom_Å": 0.13, "the_cell's_moment_μB": 0, "highest_filled_orbital": {"eV": 0.27, "percent_on_the_guest": 4}, "lowest_empty_orbital": {"eV": 1.6, "percent_on_the_guest": 0}}}}, "HSE06": {"moments_and_shares": "Hirshfeld's and Voronoi's, in our DFT code", "nearest_atoms_of_the_replaced_atom_Å": {"As": [2.5, 2.5], "Sb": [2.62, 2.62]}, "by_charge": {"0": {"nearest_atoms_Å": {"As": [2.42, 2.42], "Sb": [2.8, 2.81]}, "guest_off_its_site_Å": 0.5, "largest_move_of_a_host_atom_Å": 0.34, "the_cell's_moment_μB": 0, "highest_filled_orbital": {"eV": -0.34, "percent_on_the_guest": 1}, "lowest_empty_orbital": {"eV": 0.56, "percent_on_the_guest": 4}}, "-1": {"nearest_atoms_Å": {"As": [2.45, 2.46], "Sb": [2.71, 2.71]}, "guest_off_its_site_Å": 0.26, "largest_move_of_a_host_atom_Å": 0.15, "the_cell's_moment_μB": 1, "moment_on_the_guest_μB": 0.03, "highest_filled_orbital": {"eV": -0.05, "percent_on_the_guest": 6}, "lowest_empty_orbital": {"eV": 0.75, "percent_on_the_guest": 7}}, "-2": {"nearest_atoms_Å": {"As": [2.48, 2.49], "Sb": [2.61, 2.61]}, "guest_off_its_site_Å": 0.13, "largest_move_of_a_host_atom_Å": 0.11, "the_cell's_moment_μB": 0, "highest_filled_orbital": {"eV": 0.24, "percent_on_the_guest": 8}, "lowest_empty_orbital": {"eV": 1.94, "percent_on_the_guest": 1}}}}, "DD-RSH-CAM": {"moments_and_shares": "Hirshfeld's and Voronoi's, in our DFT code", "nearest_atoms_of_the_replaced_atom_Å": {"As": [2.5, 2.5], "Sb": [2.62, 2.62]}, "by_charge": {"0": {"nearest_atoms_Å": {"As": [2.42, 2.42], "Sb": [2.8, 2.81]}, "guest_off_its_site_Å": 0.5, "largest_move_of_a_host_atom_Å": 0.34, "the_cell's_moment_μB": 0, "highest_filled_orbital": {"eV": -0.34, "percent_on_the_guest": 0}, "lowest_empty_orbital": {"eV": 0.67, "percent_on_the_guest": 5}}, "-1": {"nearest_atoms_Å": {"As": [2.45, 2.45], "Sb": [2.7, 2.71]}, "guest_off_its_site_Å": 0.26, "largest_move_of_a_host_atom_Å": 0.16, "the_cell's_moment_μB": 1, "moment_on_the_guest_μB": 0.03, "highest_filled_orbital": {"eV": -0.05, "percent_on_the_guest": 6}, "lowest_empty_orbital": {"eV": 0.87, "percent_on_the_guest": 7}}, "-2": {"nearest_atoms_Å": {"As": [2.48, 2.48], "Sb": [2.6, 2.6]}, "guest_off_its_site_Å": 0.13, "largest_move_of_a_host_atom_Å": 0.12, "the_cell's_moment_μB": 0, "highest_filled_orbital": {"eV": 0.25, "percent_on_the_guest": 8}, "lowest_empty_orbital": {"eV": 2.01, "percent_on_the_guest": 1}}}}}, "structure": {"host": {"relaxed_in": "r²SCAN+rVV10", "relaxed_by": "our DFT code", "cell": {"a": 4.179, "c": 5.918}, "sites": [["Al", "2g", 0, 0.5, 0.2691], ["Sb", "1a", 0, 0, 0], ["As", "1c", 0.5, 0.5, 0.5]], "starting_structure": "an ordered model of a disordered alloy, made by putting other elements into a structure from the Materials Project or the Crystallography Open Database and relaxing it with the learned potential PET-OMat"}, "defect_in_r²SCAN+rVV10": {"supercell_vectors_Å": [[-4.179, -8.358, -5.918], [4.179, -8.358, 5.918], [-8.358, 4.179, 5.918]], "the_16_nearest_atoms_from_the_guest_by_charge_Å": {"-1": [["As", -2.19, -0.01, 1.1], ["As", 2.17, 0.0, 1.13], ["Sb", 0.0, 1.92, -1.88], ["Sb", -0.02, -1.94, -1.87], ["Al", 2.12, 2.02, 2.49], ["Al", -2.16, 2.01, 2.47], ["Al", 2.13, -2.03, 2.48], ["Al", -2.15, -2.04, 2.47], ["Al", -0.01, 4.03, -0.24], ["Al", 0.01, -4.06, -0.23], ["Al", 4.22, 0.0, -0.18], ["Al", -4.23, -0.02, -0.21], ["Al", 2.07, -2.1, -3.44], ["Al", 2.08, 2.07, -3.46], ["Sb", -0.02, 2.07, 4.04], ["Al", -2.09, 2.08, -3.46]], "-2": [["As", -2.16, -0.01, 1.21], ["As", 2.15, -0.01, 1.21], ["Sb", 0.0, 1.96, -1.7], ["Sb", -0.01, -1.97, -1.69], ["Al", -2.13, -2.04, 2.57], ["Al", 2.14, 2.02, 2.57], ["Al", -2.14, 2.03, 2.56], ["Al", 2.14, -2.04, 2.57], ["Al", 0.0, 4.09, -0.2], ["Al", 0.02, -4.11, -0.19], ["Al", -4.2, -0.02, -0.1], ["Al", 4.21, 0.0, -0.08], ["Al", 2.03, -2.12, -3.3], ["Al", 2.04, 2.1, -3.31], ["Al", -2.03, 2.12, -3.32], ["Al", -2.03, -2.15, -3.31]]}}}, "notes": {"on all the methods": ["Charges from 0 to −2 were calculated, in a supercell of 48 atoms whose images lie 11.1 Å apart. There, at one mean-value k-point, away from Γ, VASP relaxed 25 defect structures with PBEsol, and then, with r²SCAN+rVV10, the best at each charge that the defect held. A relaxation stops, often at its first step in the second functional, once it is predicted to gain under 4 meV more in the first or 8 meV in the second (16 after its first step), and that gain is counted. One that runs out of steps may have up to 50 meV left. The size correction (after Kumagai and Oba) uses a static permittivity of 11.1 to 11.2 by axis. Of the structures in PBEsol, 12 began from random distortions, at charges of 0, −1 and −2. Where PBEsol left other forms near the best there, the lowest few were relaxed in r²SCAN+rVV10 too. That stage found no clearly lower state that is counted.", "Only the nearest neighbours are listed, so longer bonds may be left out.", "Every value leaves out spin–orbit coupling, which in r²SCAN+rVV10 narrows the host's gap by 0.17 eV (17%).", "The host was relaxed with its symmetry kept. On a coarser k-mesh that both codes took, VASP's gap with the supercell's PAW files differs from our DFT code's in HSE06 by +0.025 eV (+1.9%), and in DD-RSH-CAM by +0.101 eV (+7.2%). The conduction-band bottom is set by our DFT code's gap, so depths below it from VASP's cells would change by as much against VASP's own.", "DD-RSH-CAM's share of exact exchange comes from the electronic permittivity in r²SCAN, and wasn't made self-consistent. Fitted to the screening in the random-phase approximation on r²SCAN's bands, its inverse range is 1.17 Å⁻¹.", "The search can still miss a lower structure. In 91 settled defects of a random sample, twelve further random starting structures at each charge that they held lowered the least energy at some Fermi level by over 0.1 eV in 11, in r²SCAN's first supercell. The median of those falls was 0.4 eV (17% of the gap), and the largest 1.9 eV. Counting unstable charges too, 27 of 424 states fell by over 0.1 eV. This record's values include no such further random structures.", "To scale any error here, 0.1 eV is 7.5% of this crystal's gap in HSE06. The tests and other runs of ours that the methods' notes cite mostly used earlier builds of the programs."], "on r²SCAN+rVV10": ["Aligned by the mean electrostatic potential, HSE06's valence-band top lies 0.25 eV below r²SCAN+rVV10's, and its conduction-band bottom 0.06 eV above r²SCAN+rVV10's, whose gap is 1.02 eV with the supercell's settings. Unless it is said below, a deep level stays put while those edges move, so its depth changes by that edge's shift.", "With r²SCAN+rVV10, VASP also relaxed the states that are stable or nearly so in a larger supercell, of 96 atoms whose images lie 14.5 Å apart, and corrected them likewise. That changed their energies by +0.06 eV at 0, +0.12 eV at −1 and −0.03 eV at −2. In that cell they and the perfect crystal were last relaxed with four k-points in place of one, which by itself changed their energies by up to 0.05 eV, except that a state with a trapped or a widely spread carrier kept one, and takes that change from a state without it. The results include those changes, while the structures and the relaxation that follows a capture are the first cell's. Any other charge takes the change of the nearest one that was repeated. Counting from the valence-band top, the first cell alone gave (0/−1) not settled; (−1/−2) at 0.99 eV. A still larger cell might move (−1/−2) and the formation energy by up to as much again, either way.", "The level (0/−1) isn't given: a further hole may well be held like the one before it, but this method can't show how deeply. It isn't known whether the defect can turn positive.", "At a charge of −2, it has 2 As at 2.47 Å and 2 Sb at 2.60 Å, where Al had 2 As at 2.50 Å and 2 Sb at 2.63 Å. At a charge of −1, with one unpaired electron and 61% of the atoms' spin on two Sb, it has 2 As at 2.45 Å and 2 Sb at 2.69 Å, where Al had 2 As at 2.50 Å and 2 Sb at 2.63 Å.", "These energies put the crystal 37 meV per atom above its competing phases of other formulas, so it is taken as level with them, which narrows the chemical potentials' range or fixes them.", "At a charge of −2 the defect can capture a hole from the valence-band top, which frees 0.83 eV. The atoms then move, by 2.1 amu^½ Å in mass-weighted distance, and give 0.20 eV to phonons, so the emission peaks at 0.63 eV. Of that relaxation, 0.03 eV is the correction for the cell's size, mostly for the ions' polarisation beyond it. The motion and its forces are only those within the cell. The two states' parabolas cross 0.51 eV up, which is the classical barrier to capture without light. Any error in HSE06's gap passes into these energies. With the atoms held, the captured hole's level lies near its band as the supercell's own run has that, which needn't be at the edge from which these energies count. So it may be mixed with that band's states, which would weaken the forces, and the phonons' energy, the Huang–Rhys factor and any emission's width aren't settled. In our tests of an earlier version of this method in GaN, emission peaks were 0.15 to 0.9 eV too low, or 4 to 26% of its gap.", "These further numbers aren't settled. By r²SCAN+rVV10's own states, at 0, −1 and −2, (0/−1) lies 0.05 eV inside the valence band. A carrier in a wide orbital is counted from its band edge there, and moves with it from r²SCAN to HSE06. The energy of so spread a hole depends on the cell. At its one k-point, the perfect crystal's highest filled level lies 0.31 eV below the valence-band top.", "These numbers aren't settled, and are only for information. With the Fermi level at the valence-band top, the formation energy came out at 2.16 eV or less at a charge of 0. A bound isn't a run's energy, but that of the next charge with a weakly bound carrier added.", "The chemical potentials rest on energies at 0 K in r²SCAN+rVV10, by our DFT code, of the elements, the host and any competing phases, each relaxed within its symmetry and searched for lower magnetic states in small cells. Those phases were picked from lists of known and predicted crystals by earlier calculations and learned potentials' estimates, so one may have been missed. Unmeasured cells that seem to be only the host with a little of the guest weren't counted.", "The potentials depend on a compound of which our lists have no measured structure. If it isn't really so stable, the defect would usually cost less."], "on HSE06": ["Our DFT code then relaxed the perfect cell and three of the defect's structures in HSE06, on the same lattice but without dispersion forces. The perfect cell's atoms moved by up to 0.01 Å, which gained 0.01 eV, and the defect's structures were given the same moves beforehand. The valence-band top and the gap of 1.34 eV are HSE06's by our DFT code for the crystal's own cell, whose atoms were relaxed likewise, but on a k-mesh and with its symmetry kept. That widened the gap by 0.01 eV.", "A carrier that is widely spread in r²SCAN isn't shown to be localised in the hybrid. In so small a cell such a hole's exchange with itself and the size correction tend to make its level too deep, and it may really be shallow.", "At each structure's end our DFT code searched for a lower electronic state, with the net spin free. The atoms were held in that search, so it can miss a state that is lower only once they have moved. For the states that count it found none more than 0.03 eV lower.", "With r²SCAN+rVV10, VASP also relaxed the states that are stable or nearly so in a larger supercell, of 96 atoms whose images lie 14.5 Å apart, and corrected them likewise. That changed their energies by +0.06 eV at 0, +0.12 eV at −1 and −0.03 eV at −2. In that cell they and the perfect crystal were last relaxed with four k-points in place of one, which by itself changed their energies by up to 0.05 eV, except that a state with a trapped or a widely spread carrier kept one, and takes that change from a state without it. HSE06 wasn't run in that cell, and its energies at those charges are given the same changes. A still larger cell might move a level by up to as much again, either way. Any other charge takes the change of the nearest one that was repeated.", "As the Fermi level rises through the gap, the defect's charge goes from 0 to −1, then −2. (0/−1) lies 0.40 eV above the valence-band top and 0.94 eV below the conduction-band bottom. (−1/−2) lies 0.71 eV above the valence-band top and 0.63 eV below the conduction-band bottom. No positive state was found to be stable in the gap.", "Counting from the valence-band top, the study from r²SCAN+rVV10's energies, in HSE06's gap of 1.33 eV on r²SCAN's structure, has (0/−1) not settled; (−1/−2) at 0.83 eV.", "At a charge of −2, it has 2 As at 2.48 Å and 2 Sb at 2.61 Å, where Al had 2 As at 2.50 Å and 2 Sb at 2.62 Å. At a charge of −1, with one unpaired electron and 58% of the atoms' spin on two Sb, it has 2 As at 2.46 Å and 2 Sb at 2.71 Å, where Al had 2 As at 2.50 Å and 2 Sb at 2.62 Å, and lies 0.3 Å off the site. At a charge of 0, it has 2 As at 2.42 Å and 2 Sb at 2.81 Å, where Al had 2 As at 2.50 Å and 2 Sb at 2.62 Å, and lies 0.5 Å off the site.", "The defect's own relaxation in HSE06 gained 0.01 eV at 0, 0.01 eV at −1 and 0.01 eV at −2.", "At a charge of −2 the defect can capture a hole from the valence-band top, which frees 0.71 eV. The atoms then move, by 2.2 amu^½ Å in mass-weighted distance, and give 0.19 eV to phonons, so the emission peaks at 0.52 eV. Of that relaxation, 0.03 eV is the correction for the cell's size, mostly for the ions' polarisation beyond it. The motion and its forces are only those within the cell. By the forces that set off that motion, the phonons' mean energy is 37 meV, and so the Huang–Rhys factor is 5.2. That makes the band 0.20 eV wide at half its height in the cold, and 0.25 eV at 300 K. The two states' parabolas cross 0.35 eV up, which is the classical barrier to capture without light. Any error in HSE06's gap passes into these energies. Stiff modes rule the phonons' mean energy, so the Huang–Rhys factor is a lower bound. This hybrid's light, as it's calculated here, wasn't checked against measurement.", "No run was made at a positive charge, since the search stops where PBEsol shows no level of the defect's own for more holes, so such a state isn't ruled out.", "This Li has no valence electron left to give once the defect's charge is −2, so at 0 the further holes are on the host's atoms."], "on DD-RSH-CAM": ["Our DFT code then relaxed the perfect cell and three of the defect's structures in DD-RSH-CAM, on the same lattice but without dispersion forces. The perfect cell's atoms moved by up to 0.01 Å, which gained 0.00 eV, and the defect's structures were given the same moves beforehand. The valence-band top and the gap of 1.42 eV are DD-RSH-CAM's by our DFT code for the crystal's own cell, whose atoms were relaxed likewise, but on a k-mesh and with its symmetry kept. That widened the gap by 0.01 eV. DD-RSH-CAM's share of exact exchange falls from 100% at short range to 11% at long range, which is the inverse of the crystal's electronic permittivity, and is half way between at 0.4 Å.", "At each structure's end our DFT code searched for a lower electronic state, with the net spin free. The atoms were held in that search, so it can miss a state that is lower only once they have moved. For the states that count it found none more than 0.03 eV lower.", "With r²SCAN+rVV10, VASP also relaxed the states that are stable or nearly so in a larger supercell, of 96 atoms whose images lie 14.5 Å apart, and corrected them likewise. That changed their energies by +0.06 eV at 0, +0.12 eV at −1 and −0.03 eV at −2. In that cell they and the perfect crystal were last relaxed with four k-points in place of one, which by itself changed their energies by up to 0.05 eV, except that a state with a trapped or a widely spread carrier kept one, and takes that change from a state without it. DD-RSH-CAM wasn't run in that cell, and its energies at those charges are given the same changes. A still larger cell might move a level by up to as much again, either way. Any other charge takes the change of the nearest one that was repeated.", "As the Fermi level rises through the gap, the defect's charge goes from 0 to −1, then −2. (0/−1) lies 0.46 eV above the valence-band top and 0.96 eV below the conduction-band bottom. (−1/−2) lies 0.77 eV above the valence-band top and 0.65 eV below the conduction-band bottom. No positive state was found to be stable in the gap.", "Counting from the valence-band top, the study from r²SCAN+rVV10's energies, in HSE06's gap of 1.3 eV, has (0/−1) not settled; (−1/−2) at 0.83 eV. That puts (−1/−2) 0.50 eV below HSE06's conduction-band bottom.", "At a charge of −2, it has 2 As at 2.48 Å and 2 Sb at 2.60 Å, where Al had 2 As at 2.50 Å and 2 Sb at 2.62 Å. At a charge of −1, with one unpaired electron and 57% of the atoms' spin on two Sb, it has 2 As at 2.45 Å and 2 Sb at 2.71 Å, where Al had 2 As at 2.50 Å and 2 Sb at 2.62 Å, and lies 0.3 Å off the site. At a charge of 0, it has 2 As at 2.42 Å and 2 Sb at 2.80 Å, where Al had 2 As at 2.50 Å and 2 Sb at 2.62 Å, and lies 0.5 Å off the site.", "The defect's own relaxation in DD-RSH-CAM gained 0.01 eV at 0, 0.01 eV at −1 and 0.00 eV at −2.", "At a charge of −2 the defect can capture a hole from the valence-band top, which frees 0.77 eV. The atoms then move, by 2.1 amu^½ Å in mass-weighted distance, and give 0.19 eV to phonons, so the emission peaks at 0.59 eV. Of that relaxation, 0.03 eV is the correction for the cell's size, mostly for the ions' polarisation beyond it. The motion and its forces are only those within the cell. By the forces that set off that motion, the phonons' mean energy is 37 meV, and so the Huang–Rhys factor is 5.1. That makes the band 0.20 eV wide at half its height in the cold, and 0.25 eV at 300 K. The two states' parabolas cross 0.45 eV up, which is the classical barrier to capture without light. Any error in DD-RSH-CAM's gap passes into these energies. Stiff modes rule the phonons' mean energy, so the Huang–Rhys factor is a lower bound. This hybrid's light, as it's calculated here, wasn't checked against measurement.", "No run was made at a positive charge, since the search stops where PBEsol shows no level of the defect's own for more holes, so such a state isn't ruled out.", "This Li has no valence electron left to give once the defect's charge is −2, so at 0 the further holes are on the host's atoms."]}, "run_times": ["HSE06 single point, with a search for lower states, in our DFT code, 2 runs (48 atoms): 102 to 182 s each on 8 vCPUs (AMD EPYC, Intel Xeon).", "HSE06 relaxation, with a search for lower states, in our DFT code, 4 runs (48 atoms): 123 to 228 s each on 8 vCPUs (AMD EPYC, Intel Xeon).", "HSE06 band edges of the host in our DFT code (4 atoms): 5 s on 16 vCPUs (AMD EPYC).", "HSE06 relaxation of the host's own cell in our DFT code (4 atoms): 9 s on 8 vCPUs (AMD EPYC).", "HSE06 band edges of the host in our DFT code (4 atoms): 7 s on 8 vCPUs (AMD EPYC).", "DD-RSH-CAM single point, with a search for lower states, in our DFT code, 2 runs (48 atoms): 167 to 400 s each on 8 vCPUs (Intel Xeon).", "DD-RSH-CAM relaxation, with a search for lower states, in our DFT code, 4 runs (48 atoms): 118 to 485 s each on 8 vCPUs (AMD EPYC, Intel Xeon).", "DD-RSH-CAM band edges of the host in our DFT code (4 atoms): 6 s on 16 vCPUs (AMD EPYC).", "DD-RSH-CAM relaxation of the host's own cell in our DFT code (4 atoms): 16 s on 8 vCPUs (Intel Xeon).", "DD-RSH-CAM band edges of the host in our DFT code (4 atoms): 11 s on 8 vCPUs (AMD EPYC).", "HSE06 single point of a reference in our DFT code, 2 runs (1 atoms): 7 to 11 s each on 8 vCPUs (AMD EPYC).", "r²SCAN+rVV10 single point, with a search for lower states, in our DFT code, 3 runs (48 atoms): 37 to 55 s each on 8 vCPUs (AMD EPYC, Intel Xeon).", "r²SCAN+rVV10 single point of a reference in our DFT code, 2 runs (1 atoms): 3 to 4 s each on 8 vCPUs (AMD EPYC).", "G₀W₀ of the host in our DFT code (4 atoms): 9 s on 16 vCPUs (AMD EPYC).", "G₀W₀ of a doped supercell in our DFT code (48 atoms): 122 s on 16 vCPUs (Intel Xeon)."]}